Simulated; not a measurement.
{"molecule": "MoCpMe", "what": "How (cyclopentadienyl)(methyl)molybdenum ionises, takes up an electron and breaks into ions, in the gas", "formula": "C6H8Mo", "ligands": {"Cp": "cyclopentadienyl", "Me": "methyl"}, "about": "Each species is calculated as one molecule in vacuum, in its lowest form found. Molecules are chosen to fill series, and some have never been made.", "series": ["The ions of MCpMe, in the gas", "The ions of MoMeX, in the gas", "The ions of MoCpX, in the gas", "The ions of MoCpₙMe, in the gas", "The ions of MoCp₂₋ₙMeₙ, in the gas", "The ions of MoCpMeₙ, in the gas", "The ions of MoCpMe(CO)ₙ, in the gas", "Ions by the loss of Cp from MCpMe, in the gas", "Ions by the loss of X from MoMeX, in the gas", "Ions by the loss of Cp from MoCpX, in the gas", "Ions by the loss of Cp from MoCpMeₙ, in the gas", "Ions by the loss of Cp from MoCpMe(CO)ₙ, in the gas", "Ions by the loss of Me from MCpMe, in the gas", "Ions by the loss of Me from MoMeX, in the gas", "Ions by the loss of X from MoCpX, in the gas", "Ions by the loss of Me from MoCpₙMe, in the gas", "Ions by the loss of Me from MoCpMe(CO)ₙ, in the gas"], "method": {"program": "PySCF 2.15.1, with density fitting. Our own code converges most of its orbitals, by direct minimisation, moves the atoms, and does some of its sums in a faster order.", "structures": "Relaxed in ωB97X-D3(BJ) and def2-TZVP (def2-SVP on C and H past 12 atoms), with core potentials beyond Kr, and with diffuse s and p functions for an anion. Differences of its forces gave the harmonic vibrations. Hirshfeld's charges and spins rest on spherical, spin-restricted Hartree–Fock atoms in their ground configurations, with fractional fillings.", "search": "A neutral's shapes, conformers and spins were searched with the learned potential OrbMol-v2, and then with DFT. Each ion was relaxed in its likely spins, first in def2-SVP, from the neutral's structure, from forms that the potential proposed and, with up to 8 atoms, from stretched and bent ones. It's the lowest form that any start reached, even if its bonds changed. Other isomers weren't searched for, and may lie lower.", "energies": "Differences of single points on those structures, with all electrons and scalar relativity (X2C), in x2c-TZVPPall with diffuse s, p and d functions (on H, x2c-TZVPall with a diffuse s). Each electronic state is the lowest found in ωB97X-D3(BJ), and the other methods start from it. Open shells are unrestricted, and so is a singlet where that was found to lower it. The main method is ωB97M-V, whose VV10 term is added after convergence, and B2GP-PLYP is a double hybrid. Each species has the spin that is lowest in ωB97M-V, unless all three other functionals put another lower. PBE0, and r²SCAN more so, tend to spread a hole or an extra electron too widely, which makes such ions too stable. An anion counts only if it holds its electron, in ωB97M-V and at its own structure, since the energy of one that doesn't depends on the basis.", "CCSD(T)": "On BHandHLYP's determinant of the same state, in x2c-QZVPPall with diffuse s to f functions (on H, x2c-TZVPPall with diffuse s and p). The empty orbitals are cut to the natural ones with fillings over about 10⁻⁴, and MP2 adds the rest. The valence is correlated, with the outer core of groups 1 to 12 and the filled d shell of groups 13 and 14. It isn't extrapolated to a complete basis.", "shared_terms": "Every method's value includes the same spin–orbit shift, from two-component X2C with Boettger's screening, in a split-valence basis, with 30% exact and 70% non-collinear Slater exchange, whose spin part is scaled where a transition metal's spin would otherwise change. In tests that scaling itself lowered a state by up to 0.14 eV (2% of an ionisation energy), and which states had it isn't recorded. The shift can also miss much of a degenerate level's lowering, which matters most in small radicals of heavy metals. Adiabatic values and thresholds are for 0 K, with the same unscaled zero-point energies. Vertical ones have none. An affinity is positive where the anion lies below the neutral.", "neutrals_whose_search_was_refined_in_PBE0-D3(BJ)_in_dft": ["Cp", "CH3"]}, "checks_against_measurements": ["On 24 measured vertical ionisation energies of transition metals' compounds (d⁰ and d¹⁰ halides and oxides, metallocenes and two carbonyls), ωB97M-V is off by a mean of 0.22 eV (2.3%), which passes the limit of 5% that was set beforehand, as do its trends. It had no case like this one, so this counts as unchecked.", "On 23 measured adiabatic ionisation energies of transition metals' compounds (small oxides, carbonyls, Cp compounds and three monofluorides), ωB97M-V is off by a mean of 0.22 eV (2.9%), which passes the limit of 5% that was set beforehand, as do its trends. It had no case like this one, so this counts as unchecked.", "On 36 measured adiabatic electron affinities of transition metals' compounds (mostly oxides and carbonyls, with only two halides), ωB97M-V is off by a mean of 0.20 eV (9.8%), which passes the limit of 12% that was set beforehand, as do its trends. It had no case like this one, so this counts as unchecked.", "On 14 measured vertical detachment energies (two thirds of them of metal halides' closed-shell anions), ωB97M-V is off by a mean of 0.13 eV (2.7%), but that is too few to judge. It gave no value for 1 more. Its mean signed error is -2.0%, and its largest is 0.22 eV. Its differences between related molecules are 17% off, and 5 of the 5 that are clearly not zero have the right sign. The other methods' mean errors are PBE0-D3(BJ) 11.1% on 14, r²SCAN-D4 15.0% on 14, B2GP-PLYP-D3(BJ) 5.4% on 14, CCSD(T) 1.2% on 14.", "On 16 measured thresholds of dissociative ionisation (of halomethanes, three hydrides and three carbonyls), ωB97M-V is off by a mean of 0.25 eV (2.1%), which passes the limit of 3% that was set beforehand, as do its trends. It had no case like this one, so this counts as unchecked.", "Vertical affinities and the other thresholds have no check of their own."], "check_of_the_search": "120 of these molecules, of up to 25 atoms, were drawn at random and calculated again from other starts, with twice the search. Of 63 main-group ones, 59 kept their ionisation energies and adiabatic affinity within 0.05 eV (about 0.5% of an ionisation energy), and in 1 a value changed by over 0.2 eV or only one search found the ion. Of 57 with a transition metal, 54 kept their ionisation energies and adiabatic affinity within 0.05 eV (about 0.5% of an ionisation energy), and in none a value changed by over 0.2 eV or only one search found the ion.", "check_in_a_second_code": "Psi4 1.11 repeated ωB97M-V's single points for 56 small molecules drawn at random, from its own first guess and with no search for the electronic state. Of 99 adiabatic ionisation energies and affinities, 88 agree within 0.02 eV (about 0.2% of an ionisation energy, or 1% of an affinity), and 9 differ by over 0.1 eV. In 8 of those Psi4's total energies are the higher, as they would be if it stopped in a higher state. The median difference is 0.3 meV. ", "doubts": ["Some of these results are doubtful; see the notes after them."], "ionisation": {"vertical_ionisation_energy": {"eV": {"ωB97M-V": 6.39, "PBE0-D3(BJ)": 6.27, "r²SCAN-D4": 6.27, "B2GP-PLYP-D3(BJ)": 6.39, "CCSD(T)": 6.44}, "agreement": "They agree on its sign, and span 0.17 eV (3% of ωB97M-V's).", "of_which_eV": {"spin–orbit": 0.0}}, "adiabatic_ionisation_energy": {"eV": {"ωB97M-V": 6.16, "PBE0-D3(BJ)": 6.06, "r²SCAN-D4": 6.05, "B2GP-PLYP-D3(BJ)": 6.18, "CCSD(T)": 6.24}, "agreement": "They agree on its sign, and span 0.19 eV (3% of ωB97M-V's).", "of_which_eV": {"zero-point": 0.04, "spin–orbit": 0.0}}, "the_ion's_relaxation_from_the_neutral's_structure_in_ωB97M-V_eV": -0.27, "the_orbital_that_is_emptied_in_ωB97M-V": {"percent_on": {"Mo 4d": 82, "C 2p": 16}, "rms_radius_Å": 1.5, "without_that_electron_it_is_a": "quartet"}}, "attachment": {"vertical_electron_affinity": {"eV": {"ωB97M-V": 0.45, "PBE0-D3(BJ)": 0.31, "r²SCAN-D4": 0.36, "B2GP-PLYP-D3(BJ)": 0.26, "CCSD(T)": 0.61}, "agreement": "They agree on its sign, and span 0.35 eV (78% of ωB97M-V's).", "of_which_eV": {"spin–orbit": 0.0}}, "adiabatic_electron_affinity": {"of_which_eV": {"zero-point": -0.08, "spin–orbit": 0.0}}, "anion's_vertical_detachment_energy": {"eV": {"ωB97M-V": 0.76, "PBE0-D3(BJ)": 0.64, "r²SCAN-D4": 0.68, "B2GP-PLYP-D3(BJ)": 0.91, "CCSD(T)": 0.91}, "agreement": "They agree on its sign, and span 0.27 eV (36% of ωB97M-V's).", "of_which_eV": {"spin–orbit": 0.0}}, "the_ion's_relaxation_from_the_neutral's_structure_in_ωB97M-V_eV": -0.15, "the_extra_electron's_orbital_in_the_relaxed_anion_in_ωB97M-V": {"percent_on": {"Mo 4d": 57, "Mo 5s": 28, "H 1s": 7, "C 2p": 6}, "rms_radius_Å": 1.9, "without_that_electron_it_is_a": "triplet"}}, "breaking": {"a_threshold_is": "The least energy that an electron has to bring, for two parts at rest in their lowest forms. An ion can appear later than that, since no barrier or rate of breaking is calculated, and attachment happens only at the molecule's resonances, which aren't calculated either. A negative threshold means that the step gives out energy. To break a bond into neutrals or an ion pair, an electron usually has to excite the molecule first, which can take several eV more than the energy given. Only the breaks that are listed were calculated, and another, such as one within a ligand or the loss of H2 or HX, may need less.", "breaks": [{"parts": [{"species": "MoMe", "name": "methylmolybdenum", "spins": {"MoMe": "sextet", "MoMe⁺": "quintet", "MoMe⁻": "quintet"}, "in_ωB97M-V_eV": {"adiabatic ionisation energy": 7.16, "adiabatic electron affinity": 0.58}}, {"species": "Cp", "name": "cyclopentadienyl radical", "spins": {"Cp": "doublet", "Cp⁺": "triplet", "Cp⁻": "singlet"}, "in_ωB97M-V_eV": {"adiabatic ionisation energy": 8.32, "adiabatic electron affinity": 1.78}}], "thresholds": [{"bond dissociation energy at 0 K": "MoCpMe → MoMe + Cp", "eV": {"ωB97M-V": 3.33, "PBE0-D3(BJ)": 3.14, "r²SCAN-D4": 2.97, "B2GP-PLYP-D3(BJ)": 3.54, "CCSD(T)": 3.48}, "agreement": "They agree on its sign, and span 0.57 eV (17% of ωB97M-V's).", "of_which_eV": {"zero-point": -0.13, "spin–orbit": 0.01}}, {"dissociative ionisation": "e⁻ + MoCpMe → MoMe⁺ + Cp + 2 e⁻", "eV": {"ωB97M-V": 10.49, "PBE0-D3(BJ)": 10.49, "r²SCAN-D4": 10.52, "B2GP-PLYP-D3(BJ)": 10.79, "CCSD(T)": 10.84}, "agreement": "They agree on its sign, and span 0.35 eV (3% of ωB97M-V's).", "of_which_eV": {"zero-point": -0.13, "spin–orbit": 0.0}, "dissociation_energy_of_MoCpMe⁺_into_these_in_ωB97M-V_eV": 4.33}, {"dissociative ionisation": "e⁻ + MoCpMe → MoMe + Cp⁺ + 2 e⁻", "eV": {"ωB97M-V": 11.65, "PBE0-D3(BJ)": 11.39, "r²SCAN-D4": 11.17, "B2GP-PLYP-D3(BJ)": 11.73, "CCSD(T)": 11.87}, "agreement": "They agree on its sign, and span 0.70 eV (6% of ωB97M-V's).", "of_which_eV": {"zero-point": -0.05, "spin–orbit": 0.01}, "dissociation_energy_of_MoCpMe⁺_into_these_in_ωB97M-V_eV": 5.49}, {"dissociative attachment": "e⁻ + MoCpMe → MoMe⁻ + Cp", "eV": {"ωB97M-V": 2.75, "PBE0-D3(BJ)": 2.79, "r²SCAN-D4": 2.62, "B2GP-PLYP-D3(BJ)": 3.09, "CCSD(T)": 2.85}, "agreement": "They agree on its sign, and span 0.47 eV (17% of ωB97M-V's).", "of_which_eV": {"zero-point": -0.16, "spin–orbit": 0.0}, "dissociation_energy_of_MoCpMe⁻_into_these_in_ωB97M-V_eV": 3.27}, {"dissociative attachment": "e⁻ + MoCpMe → MoMe + Cp⁻", "eV": {"ωB97M-V": 1.55, "PBE0-D3(BJ)": 1.41, "r²SCAN-D4": 1.29, "B2GP-PLYP-D3(BJ)": 1.7, "CCSD(T)": 1.66}, "agreement": "They agree on its sign, and span 0.41 eV (26% of ωB97M-V's).", "of_which_eV": {"zero-point": -0.13, "spin–orbit": 0.01}, "dissociation_energy_of_MoCpMe⁻_into_these_in_ωB97M-V_eV": 2.07}, {"ion pair": "e⁻ + MoCpMe → MoMe⁺ + Cp⁻ + e⁻", "eV": {"ωB97M-V": 8.71, "PBE0-D3(BJ)": 8.76, "r²SCAN-D4": 8.84, "B2GP-PLYP-D3(BJ)": 8.95, "CCSD(T)": 9.02}, "agreement": "They agree on its sign, and span 0.31 eV (4% of ωB97M-V's).", "of_which_eV": {"zero-point": -0.13, "spin–orbit": 0.0}}]}, {"parts": [{"species": "MoCp", "name": "(cyclopentadienyl)molybdenum", "spins": {"MoCp": "sextet", "MoCp⁺": "triplet", "MoCp⁻": "septet"}, "in_ωB97M-V_eV": {"adiabatic ionisation energy": 5.75, "adiabatic electron affinity": 0.94}}, {"species": "CH3", "name": "methyl radical", "spins": {"CH3": "doublet", "CH3⁺": "singlet", "CH3⁻": "singlet"}, "in_ωB97M-V_eV": {"adiabatic ionisation energy": 9.74, "adiabatic electron affinity": 0.05}}], "thresholds": [{"bond dissociation energy at 0 K": "MoCpMe → MoCp + CH3", "eV": {"ωB97M-V": 3.03, "PBE0-D3(BJ)": 2.98, "r²SCAN-D4": 2.82, "B2GP-PLYP-D3(BJ)": 3.16, "CCSD(T)": 3.15}, "agreement": "They agree on its sign, and span 0.34 eV (11% of ωB97M-V's).", "of_which_eV": {"zero-point": -0.13, "spin–orbit": -0.01}}, {"dissociative ionisation": "e⁻ + MoCpMe → MoCp⁺ + CH3 + 2 e⁻", "eV": {"ωB97M-V": 8.78, "PBE0-D3(BJ)": 8.77, "r²SCAN-D4": 8.75, "B2GP-PLYP-D3(BJ)": 8.79, "CCSD(T)": 8.92}, "agreement": "They agree on its sign, and span 0.17 eV (2% of ωB97M-V's).", "of_which_eV": {"zero-point": -0.1, "spin–orbit": -0.01}, "dissociation_energy_of_MoCpMe⁺_into_these_in_ωB97M-V_eV": 2.62}, {"dissociative ionisation": "e⁻ + MoCpMe → MoCp + CH3⁺ + 2 e⁻", "eV": {"ωB97M-V": 12.77, "PBE0-D3(BJ)": 12.97, "r²SCAN-D4": 12.98, "B2GP-PLYP-D3(BJ)": 12.94, "CCSD(T)": 12.96}, "agreement": "They agree on its sign, and span 0.21 eV (2% of ωB97M-V's).", "of_which_eV": {"zero-point": -0.09, "spin–orbit": -0.01}, "dissociation_energy_of_MoCpMe⁺_into_these_in_ωB97M-V_eV": 6.61}, {"dissociative attachment": "e⁻ + MoCpMe → MoCp⁻ + CH3", "eV": {"ωB97M-V": 2.09, "PBE0-D3(BJ)": 2.02, "r²SCAN-D4": 1.76, "B2GP-PLYP-D3(BJ)": 2.21, "CCSD(T)": 2.03}, "agreement": "They agree on its sign, and span 0.45 eV (22% of ωB97M-V's).", "of_which_eV": {"zero-point": -0.15, "spin–orbit": 0.0}, "dissociation_energy_of_MoCpMe⁻_into_these_in_ωB97M-V_eV": 2.61}, {"dissociative attachment": "e⁻ + MoCpMe → MoCp + CH3⁻", "eV": {"ωB97M-V": 2.98, "PBE0-D3(BJ)": 3.06, "r²SCAN-D4": 2.95, "B2GP-PLYP-D3(BJ)": 3.21, "CCSD(T)": 3.1}, "agreement": "They agree on its sign, and span 0.26 eV (9% of ωB97M-V's).", "of_which_eV": {"zero-point": -0.16, "spin–orbit": -0.01}, "dissociation_energy_of_MoCpMe⁻_into_these_in_ωB97M-V_eV": 3.5}, {"ion pair": "e⁻ + MoCpMe → MoCp⁺ + CH3⁻ + e⁻", "eV": {"ωB97M-V": 8.73, "PBE0-D3(BJ)": 8.85, "r²SCAN-D4": 8.88, "B2GP-PLYP-D3(BJ)": 8.84, "CCSD(T)": 8.86}, "agreement": "They agree on its sign, and span 0.15 eV (2% of ωB97M-V's).", "of_which_eV": {"zero-point": -0.13, "spin–orbit": -0.01}}]}], "notes": ["In ωB97M-V the lowest dissociative ionisation here is e⁻ + MoCpMe → MoCp⁺ + CH3 + 2 e⁻, at 8.78 eV. It's the lowest in the other methods too.", "In ωB97M-V the lowest dissociative attachment here is e⁻ + MoCpMe → MoMe + Cp⁻, at 1.55 eV. It's the lowest in the other methods too."]}, "structures": [{"species": "MoCpMe", "spin": "triplet", "⟨S²⟩_in_ωB97M-V": 2.01, "spins_relaxed": ["singlet", "triplet", "quintet"], "electronic_energies_of_other_low_spins_over_this_one_eV": {"singlet": {"ωB97M-V": 0.22, "PBE0-D3(BJ)": 0.24, "r²SCAN-D4": 0.24, "B2GP-PLYP-D3(BJ)": 0.23, "note": "This is a mixture of spins (⟨S²⟩ is 1.00 in ωB97M-V), so the pure singlet's gap may differ much. It's probably about twice as large."}, "quintet": {"ωB97M-V": 0.32, "PBE0-D3(BJ)": 0.29, "r²SCAN-D4": 0.28, "B2GP-PLYP-D3(BJ)": 0.43}}, "starts_relaxed": {"by the learned potential": 78, "by DFT": 4}, "in_ωB97X-D3(BJ)": {"parts": [{"part": "Mo", "count": 1, "Hirshfeld_charge_e": 0.43, "Hirshfeld_spin": 1.75}, {"part": "Cp", "count": 1, "distances_Å": {"Mo–C": [2.14, 2.156, 2.247, 2.281, 2.347]}, "Hirshfeld_charge_e": -0.18, "Hirshfeld_spin": 0.19}, {"part": "Me", "count": 1, "distances_Å": {"Mo–C": 2.148}, "Hirshfeld_charge_e": -0.25, "Hirshfeld_spin": 0.07}], "angles_degrees": {"C–Mo–Cp": [166]}, "zero_point_energy_eV": 3.195, "atoms_Å": "Mo 0.000 0.000 0.000; C 1.872 -1.303 -0.025; C 2.313 -0.013 -0.397; C 1.585 0.409 -1.540; C 0.684 -0.654 -1.919; C 0.861 -1.729 -0.958; H 2.231 -1.874 0.832; H 3.031 0.593 0.155; H 1.708 1.361 -2.056; H 0.071 -0.686 -2.819; H 0.399 -2.715 -0.995; C -1.953 0.478 0.757; H -1.963 0.254 1.845; H -2.820 -0.030 0.305; H -2.113 1.571 0.655"}}, {"species": "MoCpMe⁺", "spin": "quartet", "⟨S²⟩_in_ωB97M-V": 3.77, "spins_relaxed": ["doublet", "quartet"], "electronic_energies_of_other_low_spins_over_this_one_eV": {"doublet": {"ωB97M-V": 0.28, "PBE0-D3(BJ)": 0.4, "r²SCAN-D4": 0.38, "B2GP-PLYP-D3(BJ)": 0.32}}, "starts_relaxed": {"by the learned potential": 36, "by DFT": 5}, "in_ωB97X-D3(BJ)": {"parts": [{"part": "Mo", "count": 1, "Hirshfeld_charge_e": 0.78, "Hirshfeld_spin": 2.72}, {"part": "Cp", "count": 1, "distances_Å": {"Mo–C": [2.239, 2.263, 2.273, 2.374, 2.385]}, "Hirshfeld_charge_e": 0.31, "Hirshfeld_spin": 0.2}, {"part": "Me", "count": 1, "distances_Å": {"Mo–C": 2.071}, "Hirshfeld_charge_e": -0.09, "Hirshfeld_spin": 0.08}], "angles_degrees": {"C–Mo–Cp": [153]}, "zero_point_energy_eV": 3.236, "atoms_Å": "Mo 0.000 0.000 0.000; C 1.537 0.353 -1.637; C 0.697 -0.747 -1.992; C 0.928 -1.784 -1.039; C 1.953 -1.342 -0.142; C 2.329 -0.035 -0.512; H 1.590 1.310 -2.160; H -0.006 -0.781 -2.827; H 0.436 -2.758 -1.020; H 2.349 -1.913 0.700; H 3.067 0.591 -0.008; C -1.978 0.546 0.280; H -2.308 -0.042 1.167; H -2.744 0.443 -0.504; H -1.942 1.614 0.593"}}, {"species": "MoCpMe⁻", "spin": "doublet", "⟨S²⟩_in_ωB97M-V": 0.76, "spins_relaxed": ["doublet", "quartet", "sextet"], "electronic_energies_of_other_low_spins_over_this_one_eV": {"sextet": {"ωB97M-V": 0.2, "PBE0-D3(BJ)": 0.03, "r²SCAN-D4": -0.01, "B2GP-PLYP-D3(BJ)": 0.46}, "quartet": {"ωB97M-V": 0.49, "PBE0-D3(BJ)": 0.28, "r²SCAN-D4": 0.28, "B2GP-PLYP-D3(BJ)": 0.58}}, "starts_relaxed": {"by the learned potential": 54, "by DFT": 6}, "in_ωB97X-D3(BJ)": {"parts": [{"part": "Mo", "count": 1, "Hirshfeld_charge_e": 0.09, "Hirshfeld_spin": 0.87}, {"part": "Cp", "count": 1, "distances_Å": {"Mo–C": [2.179, 2.18, 2.299, 2.301, 2.386]}, "Hirshfeld_charge_e": -0.67, "Hirshfeld_spin": 0.13}, {"part": "Me", "count": 1, "distances_Å": {"Mo–C": 2.018}, "Hirshfeld_charge_e": -0.42, "Hirshfeld_spin": 0.0}], "angles_degrees": {"C–Mo–Cp": [170]}, "zero_point_energy_eV": 3.275, "atoms_Å": "Mo 0.000 0.000 0.000; C 2.082 -1.162 0.073; C 2.278 0.205 -0.248; C 1.544 0.497 -1.456; C 0.873 -0.729 -1.859; C 1.213 -1.741 -0.887; H 2.461 -1.663 0.966; H 2.901 0.904 0.312; H 1.604 1.424 -2.028; H 0.336 -0.899 -2.793; H 0.884 -2.780 -0.898; C -1.763 0.757 0.627; H -1.909 -0.354 0.911; H -2.737 1.248 0.751; H -1.057 1.206 1.425"}}], "notes_on_the_results": {"doubts": ["CCSD(T) is unsure, since its triples move it by 0.66 eV for e⁻ + MoCpMe → MoMe + Cp⁺ + 2 e⁻ (and over 0.6 eV for 1 more threshold).", "In the reference determinant of B2GP-PLYP-D3(BJ), MoMe⁻ is a mixture of spins (⟨S²⟩ is 6.60, against 6.00 for a pure quintet), which makes B2GP-PLYP-D3(BJ) less sure.", "In the reference determinant of B2GP-PLYP-D3(BJ), MoCpMe⁻ at the neutral's structure is a mixture of spins (⟨S²⟩ is 1.48, against 0.75 for a pure doublet), which makes B2GP-PLYP-D3(BJ) less sure.", "In B2GP-PLYP-D3(BJ), MoCpMe⁻ at the neutral's structure slid away from the electronic state that it started in."]}, "run_times": ["search over shapes, conformers and spins, with the learned potential OrbMol-v2, 3 runs (5 to 15 atoms): 14 to 104 s each on 4 vCPUs (AMD EPYC).", "ωB97X-D3(BJ) relaxations of a neutral species, with its vibrations, and its single points in four functionals and with spin–orbit coupling, and its ions at that structure, its Hartree–Fock orbitals and its dipole in small fields, in PySCF, 2 runs (11 to 15 atoms): 1,781 to 2,011 s each on 8 vCPUs (AMD EPYC, Intel Xeon).", "CCSD(T) in a quadruple-zeta basis, in PySCF, 12 runs (11 to 15 atoms): 1,171 to 9,185 s each on 16 vCPUs (AMD EPYC, Intel Xeon).", "search over the ions' shapes, conformers and spins, with the learned potential OrbMol-v2, 5 runs (4 to 15 atoms): 24 to 104 s each on 4 vCPUs (AMD EPYC, Intel Xeon).", "ωB97X-D3(BJ) relaxations of a cation, with its vibrations, and its single points in four functionals and with spin–orbit coupling, in PySCF, 2 runs (11 to 15 atoms): 1,151 to 1,416 s each on 8 vCPUs (AMD EPYC).", "ωB97X-D3(BJ) relaxations of an anion, with its vibrations, and its single points in four functionals and with spin–orbit coupling, in PySCF, 2 runs (11 to 15 atoms): 2,039 to 2,725 s each on 8 vCPUs (AMD EPYC).", "ωB97X-D3(BJ) relaxations of a neutral species, with its vibrations, and its single points in four functionals and with spin–orbit coupling, and its ions at that structure, its Hartree–Fock orbitals and its dipole in small fields, in PySCF, 3 runs (4 to 10 atoms): 35 to 519 s each on 4 vCPUs (AMD EPYC).", "CCSD(T) in a quadruple-zeta basis, in PySCF, 6 runs (5 to 10 atoms): 94 to 487 s each on 8 vCPUs (AMD EPYC, Intel Xeon).", "ωB97X-D3(BJ) relaxations of a cation, with its vibrations, and its single points in four functionals and with spin–orbit coupling, in PySCF, 3 runs (4 to 10 atoms): 17 to 537 s each on 4 vCPUs (AMD EPYC).", "ωB97X-D3(BJ) relaxations of an anion, with its vibrations, and its single points in four functionals and with spin–orbit coupling, in PySCF, 3 runs (4 to 10 atoms): 29 to 441 s each on 4 vCPUs (AMD EPYC).", "CCSD(T) in a quadruple-zeta basis, in PySCF, 3 runs (4 atoms): 9 to 14 s each on 4 vCPUs (AMD EPYC)."]}